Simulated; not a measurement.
{"formula": "YHf2F11", "space_group": "Ibam", "property": "relaxed structure and formation energy", "method": {"name": "r²SCAN", "program": "dft", "known_error": "On oxides and halides in our tests, it missed measured formation enthalpies by 0.07 eV per atom and volumes by 1% on average. Its competing phases and elements may have used any of our builds. Put on one zero, their energies agreed within 0.13 meV per atom in nine of ten, but about one magnetic run in fifty ended in another state."}, "notes": ["A learned potential took the relaxation's first steps, and DFT finished it. No distortion of lower symmetry was looked for, except any that an order of spins or orbitals brings, so the crystal may be unstable against one.", "The values with spin–orbit coupling rest on a further run, with no atom moved. All the others leave it out.", "The hull is built from a list of measured and predicted phases of these elements, in the same method. Most of those were relaxed by a learned potential and then loosely by DFT, which in a few left the potential's cell as it was.", "In our tests the cohesive energies of 22 transition metals missed by 0.4 eV per atom on average, and a compound carries its elements' errors in proportion.", "A label such as F1 counts that element's sites, in the structure's order.", "The formation energy is relative to hcp Y (ferromagnetic in r²SCAN, unlike the real metal; the moments lower that metal by about 40 meV per Y atom), hcp Hf and F₂ molecules.", "Our list of phases has no other structure of this formula, so none was compared.", "The gap of a halide in r²SCAN is typically 25 to 35% too narrow, by our tests."], "values": {"formation_energy_eV_per_atom": -4.187, "energy_above_hull_meV_per_atom": 7, "cohesive_energy_eV_per_atom": 6.08, "band_gap_eV": 7.3, "gap_is_direct": false, "least_direct_gap_eV": 7.41, "density_g_per_cm3": 5.41, "volume_Å3_per_atom": 14.37, "magnetic_order": "none", "formation_energy_with_spin_orbit_eV_per_atom": -4.184, "band_gap_with_spin_orbit_eV": 7.28, "least_direct_gap_with_spin_orbit_eV": 7.38, "dimensions_of_bonding": 3, "is_polar": false, "nearest_neighbours_Å": {"Hf–F": 2.03, "Y–F": 2.27}, "neighbours": {"Y": "8 F (4 at 2.27 and 4 at 2.29 Å) [YF₈ square antiprism]", "Hf": "7 F (4 at 2.03, 1 at 2.06 and 2 at 2.08 Å)", "F1": "2 Hf at 2.08 Å (180° apart)", "F2": "2 Hf at 2.06 and 2.08 Å (161° apart)", "F3": "1 Hf at 2.03 Å and 1 Y at 2.27 Å", "F4": "1 Hf at 2.03 Å and 1 Y at 2.29 Å"}, "lowest_mixture_of_other_formulas": [{"formula": "YHf3F15", "space_group": "P-1", "share_of_atoms": 0.905, "formation_energy_eV_per_atom": -4.163, "structure_is_by_analogy": true}, {"formula": "YF3", "space_group": "Pnma", "share_of_atoms": 0.095, "formation_energy_eV_per_atom": -4.486, "structure_is_from": "the Materials Project"}], "energy_above_that_mixture_meV_per_atom": 7}, "structure": {"cell": {"a": 7.698, "b": 9.872, "c": 10.589}, "sites": [["Y", "4a", 0, 0, 0.25], ["Hf", "8j", 0.1365, 0.3186, 0], ["F", "4d", 0.5, 0, 0], ["F", "8j", 0.129, 0.7176, 0], ["F", "16k", 0.1011, 0.1814, 0.1399], ["F", "16k", 0.2297, 0.0751, 0.3675]], "relaxed_in": "r²SCAN", "before_relaxation": {"source": "a calculated one from the Alexandria database", "space_group": "Ibam", "cell": {"a": 7.744, "b": 9.924, "c": 10.713}, "sites": [["Y", "4a", 0, 0, 0.25], ["Hf", "8j", 0.1371, 0.3182, 0], ["F", "4d", 0.5, 0, 0], ["F", "8j", 0.1286, 0.7175, 0], ["F", "16k", 0.1008, 0.1811, 0.1386], ["F", "16k", 0.2315, 0.0759, 0.3676]]}}, "notes_on_the_results": {"notes": ["Through its 8 F, Y shares corners with 8 Hf. Through its 7 F, Hf shares corners with 4 Y and 3 Hf.", "The relaxed crystal is itself among the listed phases, one built by analogy with a form of NdHf₂F₁₁.", "No moments survive from a start with parallel spins.", "The band gap is indirect, from a point near k = (0.67, 0, 0) to Γ. The least direct gap lies at Γ. Here k is in the reciprocal axes of the conventional cell."]}, "run_times": {"relaxation_and_ground_state": ["The learned potential PET-MAD, first guess at the structure, which DFT may not use (28 atoms): 16 s on 4 vCPUs (AMD EPYC).", "r²SCAN single point, 2 runs (28 atoms, 3×3×3 k-mesh): 16 s and 27 s (spin-polarised) on 4 vCPUs (AMD EPYC).", "r²SCAN single point (28 atoms, 96 k-points): 12 s on 16 vCPUs (AMD EPYC).", "r²SCAN relaxation (28 atoms, 3×3×3 k-mesh, 5 steps): 10 s on 16 vCPUs (AMD EPYC).", "r²SCAN single point with band energies, 2 runs (28 atoms, 3×3×3 k-mesh): 9 s (bands at 18 k-points) and 14 s (bands at 46 k-points) on 16 vCPUs (AMD EPYC).", "r²SCAN+SOC single point with band energies (28 atoms, 3×3×3 k-mesh, bands at 11 k-points): 25 s on 16 vCPUs (AMD EPYC).", "Together these used 23 vCPU-minutes."]}}